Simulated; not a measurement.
{"formula": "La3Se4", "space_group": "I-43d", "property": "sound speeds, the Debye temperature, and rough estimates of the thermal conductivity", "method": {"name": "Christoffel's equation for sound, starting from the crystal as relaxed in vdW-DF3-opt2", "program": "VASP 6.6.1", "run_in": "vdW-DF3-opt2", "by_quantity": ["Debye temperature, longitudinal speed of sound, transverse speed of sound: vdW-DF3-opt2, from the elastic constants"], "in_general": "The elastic constants, from strained cells in the ground state's own method, give the speeds and the Debye temperature. Cahill's model gives the conductivity of a glass, and Slack's formula a rough one for the crystal, with no scattering calculated and the anharmonicity guessed from Poisson's ratio. In our test on 51 measured crystals, with r²SCAN's elastic constants, Slack's was typically off by a factor of 2.6, either way. The ground state's own program gives the stresses. Our own scripts fit the elastic constants to them, and apply the published formulas."}, "values": {"longitudinal_sound_speed_of_a_polycrystal_in_km/s": 4.13, "shear_sound_speed_of_a_polycrystal_in_km/s": 2.17, "Debye_mean_of_the_sound_speeds_in_km/s": 2.43, "highest_sound_speed_in_any_direction_in_km/s": 4.21, "lowest_sound_speed_in_any_direction_in_km/s": 2.1, "acoustic_impedance_of_a_polycrystal_in_MRayl": 27.4, "Debye_temperature_from_the_elastic_constants_in_K": 243, "least_lattice_thermal_conductivity_at_300_K_by_Cahill's_model_in_W/(m_K)": 0.51, "lattice_thermal_conductivity_at_300_K_by_Slack's_formula_in_W/(m_K)": null}, "structure": {"cell": {"a": 9.02}, "sites": [["La", "12a", 0.375, 0, 0.25], ["Se", "16c", 0.076, 0.076, 0.076]], "relaxed_in": "vdW-DF3-opt2", "starting_structure": "a measured one from the Crystallography Open Database"}, "notes_on_the_results": {"notes": ["Sound, from the elastic constants by VASP's vdW-DF3-opt2: in a polycrystal 4.13 km/s lengthwise and 2.17 in shear, from a bulk modulus of 71.3 GPa, a shear modulus of 31.2 GPa and a density of 6.63 g/cm³. Its acoustic impedance is 27.4 MRayl.", "The three waves' speeds in km/s are 4.21, 2.10 and 2.10 along a. Over all directions they range from 2.10 to 4.21.", "Debye temperature: 243 K, from a mean speed of 2.43 km/s, which is over the single crystal's directions and weights the slowest waves most.", "Cahill's model gives 0.51 W/(m K) at 300 K for the conductivity that its lattice would have as a glass, which is roughly the least that it could have.", "In vdW-DF3-opt2 it is a metal, whose electrons carry and scatter heat, so Slack's estimate is left out."]}, "run_times": {"this_calculation": ["The learned potential PET-OMat, finite-difference Hessian to precondition DFT's relaxation, 2 runs (14 atoms): 9 to 11 s each on 4 vCPUs (Intel Xeon).", "VASP, vdW-DF3-opt2 relaxation in a fixed cell for the elastic constants, 2 runs (14 atoms, 8×8×8 k-mesh): 18 min (3 steps) and 25 min (4 steps) on 16 vCPUs.", "Together these used 12 vCPU-hours."]}}